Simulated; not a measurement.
{"formula": "Hf2Ag3In2", "space_group": "C2/m", "property": "relaxed structure and formation energy", "method": {"name": "r²SCAN", "program": "dft", "known_error": "On alloys and other crystals with few anions or none in our tests, it missed measured formation enthalpies by 0.05 eV per atom and volumes by 1.5% on average. Its competing phases and elements may have used any of our builds. Put on one zero, their energies agreed within 0.13 meV per atom in nine of ten, but about one magnetic run in fifty ended in another state."}, "notes": ["A learned potential took the relaxation's first steps, and DFT finished it. No distortion of lower symmetry was looked for, except any that an order of spins or orbitals brings, so the crystal may be unstable against one.", "The values with spin–orbit coupling rest on a further run, with no atom moved. All the others leave it out.", "The hull is built from a list of measured and predicted phases of these elements, in the same method. Most of those were relaxed by a learned potential and then loosely by DFT, which in a few left the potential's cell as it was.", "In our tests the cohesive energies of 22 transition metals missed by 0.4 eV per atom on average, and a compound carries its elements' errors in proportion.", "The states at the Fermi level are averaged over about 0.1 eV.", "A label such as Ag1 counts that element's sites, in the structure's order.", "The formation energy is relative to hcp Hf, fcc Ag and tetragonal In.", "Our list of phases has no other structure of this formula, so none was compared."], "values": {"formation_energy_eV_per_atom": -0.076, "energy_above_hull_meV_per_atom": 71, "cohesive_energy_eV_per_atom": 3.81, "band_gap_eV": 0.0, "states_at_fermi_level_per_eV_per_atom": 0.54, "unenhanced_sommerfeld_coefficient_mJ_per_K2_per_mol_of_atoms": 1.28, "density_g_per_cm3": 10.95, "volume_Å3_per_atom": 19.72, "magnetic_order": "none", "formation_energy_with_spin_orbit_eV_per_atom": -0.076, "band_gap_with_spin_orbit_eV": 0.0, "states_at_fermi_level_with_spin_orbit_per_eV_per_atom": 0.55, "dimensions_of_bonding": 3, "is_polar": false, "nearest_neighbours_Å": {"Ag–Ag": 2.82, "Ag–In": 2.84, "Hf–Ag": 2.98}, "neighbours": {"Hf": "2 Ag at 2.98 Å, 5 In (2 at 3.05, 2 at 3.12 and 1 at 3.34 Å) and 5 Hf (2 at 3.05, 2 at 3.26 and 1 at 3.31 Å)", "Ag1": "6 Ag (4 at 2.82 and 2 at 3.26 Å) and 4 In at 2.89 Å", "Ag2": "6 Ag (2 at 2.82, 2 at 2.94 and 2 at 3.26 Å), 4 In (2 at 2.84, 1 at 3.18 and 1 at 3.45 Å) and 2 Hf at 2.98 Å", "In": "6 Ag at 2.84 to 3.45 Å, 5 Hf (2 at 3.05, 2 at 3.12 and 1 at 3.34 Å) and 2 In at 3.26 Å"}, "lowest_mixture_of_other_formulas": [{"formula": "HfIn", "space_group": "P4/mmm", "share_of_atoms": 0.571, "formation_energy_eV_per_atom": -0.257, "structure_is_by_analogy": true}, {"formula": "Ag", "share_of_atoms": 0.429}], "energy_above_that_mixture_meV_per_atom": 71}, "structure": {"cell": {"a": 10.806, "b": 3.262, "c": 7.886, "beta": 96.78}, "sites": [["Hf", "4i", 0.1371, 0, 0.4261], ["Ag", "2a", 0, 0, 0], ["Ag", "4i", 0.2983, 0, 0.8673], ["In", "4i", 0.4074, 0, 0.2602]], "relaxed_in": "r²SCAN", "before_relaxation": {"source": "a calculated one from the Alexandria database", "space_group": "C2/m", "cell": {"a": 10.973, "b": 3.265, "c": 7.952, "beta": 97.26}, "sites": [["Hf", "4i", 0.1385, 0, 0.4263], ["Ag", "2a", 0, 0, 0], ["Ag", "4i", 0.2972, 0, 0.8653], ["In", "4i", 0.4094, 0, 0.2621]]}}, "notes_on_the_results": {"notes": ["No lower state came from starting with parallel or opposed spins."]}, "run_times": {"relaxation_and_ground_state": ["The learned potential PET-MAD, first guess at the structure, which DFT may not use (7 atoms): 16 s on 4 vCPUs (AMD EPYC).", "r²SCAN single point, 8 runs (7 atoms): from 9 s (288 k-points, light settings) to 55 s (240 k-points, spin-polarised, light settings) on 4 vCPUs (AMD EPYC), summing to 3.0 min.", "r²SCAN single point, 5 runs: from 12 s (7 atoms, 750 k-points) to 29 s (14 atoms, 144 k-points, spin-polarised, light settings) on 16 vCPUs (AMD EPYC), summing to 1.7 min.", "r²SCAN relaxation (7 atoms, 324 k-points, 5 steps): 11 s on 16 vCPUs (AMD EPYC).", "r²SCAN single point with band energies (7 atoms, 400 k-points, bands at 447 k-points): 8 s on 16 vCPUs (AMD EPYC).", "r²SCAN single point with density of states (7 atoms, 144 k-points, 1,152-point k-mesh for the density of states): 10 s on 16 vCPUs (AMD EPYC).", "r²SCAN+SOC single point with density of states (7 atoms, 144 k-points, 1,152-point k-mesh for the density of states): 42 s on 16 vCPUs (AMD EPYC).", "Together these used 59 vCPU-minutes."]}}